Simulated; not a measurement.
{"formula": "Cs2HgCl4", "space_group": "Pnma", "property": "the elastic constants, and the bulk, shear and Young's moduli, in HSE06", "method": {"name": "small strains in HSE06, starting from the crystal as relaxed in HSE06", "program": "dft", "run_in": "HSE06", "in_general": "The crystal is relaxed in HSE06, with D3 dispersion if its ground state is in HSE06+D3 or has layers, chains or molecules, and strained slightly along each independent direction, in its magnetic order. Each cell's atoms are relaxed on a coarse k-mesh, and r²SCAN's change of stress on a fine one corrects for that, except in magnetic, correlated or nearly gapless insulators. The moduli are Hill's means at 0 K. The DFT code relaxes the crystal and each strained cell's atoms, and gives the stresses. Our own scripts combine them and fit the constants."}, "structure": {"cell": {"a": 9.957, "b": 7.745, "c": 14.046}, "sites": [["Cs", "4c", 0.0161, 0.25, 0.1829], ["Cs", "4c", 0.383, 0.25, 0.9334], ["Hg", "4c", 0.2876, 0.25, 0.5747], ["Cl", "4c", 0.0334, 0.25, 0.9231], ["Cl", "4c", 0.1831, 0.25, 0.409], ["Cl", "8d", 0.1761, 0.5081, 0.6482]], "relaxed_in": "HSE06", "starting_structure": "a calculated one from the Materials Project"}, "values": {"bulk_modulus_in_HSE06_in_GPa": null, "shear_modulus_in_HSE06_in_GPa": null, "Young's_modulus_in_HSE06_in_GPa": null}, "notes_on_the_results": {"notes": ["There are no elastic constants in HSE06. The strained cells are first relaxed in r²SCAN, from the hybrid's structure. There a strain of about 1% moves atoms by up to 0.22 Å, too far for the stresses to be taken as linear in it. So in that functional, and at that lattice, the crystal is very soft along that motion, or unstable."]}, "run_times": {"this_calculation": ["r²SCAN relaxation in a fixed cell for the elastic constants, 7 runs (28 atoms, 16 k-points): from 34 s (6 steps) to 3.7 min (7 steps) on 16 vCPUs, summing to 10 min."]}}